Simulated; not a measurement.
{"formula": "Sr2RhAg3Sn4", "space_group": "P-4m2", "property": "orbital make-up of the electronic states", "method": {"name": "r²SCAN, with Löwdin's projections of the states", "program": "our DFT code", "known_error": "In our tests on 61 crystals, our DFT code and VASP agreed within 0.05 eV on a centre and 1 point on a share nine times in ten, but another choice of orbitals often changes a share by 10 to 60% of itself, and typically moves a centre by 0.1 eV, or by 0.3 for an early metal's d and 0.7 for a metal's p."}, "notes": ["Our DFT code projects the states on free atoms' orbitals, made orthogonal by Löwdin's method, and our own script averages over energy, so counts and shares are approximate.", "A shell's centre is the mean energy of the middle 80% of its filled states, over all its element's atoms, and its marks are the means around their 10% and 90% points. Its count includes its share of the bonds, so a formally empty shell has one too.", "Energies are from the Fermi level, and states are counted down to −12 eV, or −17 for Sn 5s and Sn 5p. A shell may have gaps between its marks, so its centre is a mean and needn't be a level. Weight in a distant band can pull a mark far out, and the centre too.", "Densities of states are of both spins, and are converged to about 5%, except beside narrow peaks and in dips. Those at the Fermi level are averaged over about 0.1 eV, so beside a steep edge they take in its tail.", "The rest of the states lies in shells that aren't named, such as most elements' outer s, or in no orbital, as between the atoms. Most metals' empty p shells aren't projected on, so their neighbours' counts and shares take in part of that weight.", "The empty d shell of Sr is projected on for the shares, and not for the counts.", "The d shell of Sr is wide enough to take in part of the neighbours' states, so its weight at the Fermi level can be too high.", "These states are calculated without spin–orbit coupling, which would split Sn 5p."], "structure": {"cell": {"a": 4.663, "c": 11.37}, "sites": [["Sr", "2g", 0, 0.5, 0.2406], ["Rh", "1a", 0, 0, 0], ["Ag", "1b", 0.5, 0.5, 0], ["Ag", "2g", 0, 0.5, 0.6437], ["Sn", "1c", 0.5, 0.5, 0.5], ["Sn", "1d", 0, 0, 0.5], ["Sn", "2g", 0, 0.5, 0.8828]], "relaxed_in": "r²SCAN", "starting_structure": "a calculated one from the Alexandria database"}, "values": {"filled_shells": {"Rh 4d": {"electrons_per_atom": 8.6, "centre_eV": -2.08, "lower_mark_eV": -3.3, "upper_mark_eV": -0.7}, "Ag 4d": {"electrons_per_atom": 9.8, "centre_eV": -5.39, "lower_mark_eV": -6.0, "upper_mark_eV": -4.4}, "Sn 5s": {"electrons_per_atom": 1.6, "centre_eV": -7.48, "lower_mark_eV": -9.3, "upper_mark_eV": -2.6}, "Sn 5p": {"electrons_per_atom": 3.2, "centre_eV": -2.67, "lower_mark_eV": -6.0, "upper_mark_eV": -0.5}}, "states_at_the_fermi_level_per_eV_per_atom": 0.48, "mean_states_per_eV_per_atom_in_ranges_from_the_fermi_level": {"−1.5 to 0 eV": 0.53, "−0.3 to 0 eV": 0.47, "0 to 0.3 eV": 0.47, "0 to 1.5 eV": 0.38}, "shares_at_the_fermi_level_percent": {"Sn 5p": 43, "Rh 4d": 20, "Sr 4d": 19, "Sn 5s": 5, "Ag 4d": 5, "the rest": 9}, "states_at_the_fermi_level_per_eV_per_atom_of_its_element": {"Sr 4d": 0.46, "Rh 4d": 0.94, "Ag 4d": 0.072, "Sn 5s": 0.066, "Sn 5p": 0.51}}, "ground_state": {"method": "r²SCAN", "program": "our DFT code", "energy_above_hull_meV_per_atom": 75, "magnetic_order": "none"}, "notes_on_the_results": {"notes": ["Within 1.5 eV of the Fermi level the density of states, per eV and atom and averaged over about 0.1 eV, is highest (0.65) at the lower end of that range. Within 1.5 eV of the Fermi level it is lowest (0.23) at +1.35 eV."]}, "run_times": {"this_property": ["Our DFT code, r²SCAN single point with density of states, 2 runs (10 atoms, 192 k-points, 1,176-point k-mesh for the density of states): 34 to 42 s each on 16 vCPUs (AMD EPYC).", "Of these, the runs added for the analysis of the shells (methods run: r²SCAN) used 11 vCPU-minutes.", "Of these, the runs added for the analysis of the Fermi level (methods run: r²SCAN) used 9.1 vCPU-minutes.", "A calculation may also rest on runs that weren't added for it."]}}